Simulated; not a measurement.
{"formula": "C3H11NO7P2Zn", "space_group": "P-1", "property": "electric field gradients and quadrupole couplings", "method": {"name": "r²SCAN+rVV10", "program": "dft", "known_error": "In our tests on 74 crystals, 83 quadrupole couplings of various elements lay typically 10% from the measured ones, and within 25% four times in five, though small ones can be far off."}, "notes": ["The gradients are for atoms at rest. Vzz is the tensor's principal value of largest size. A coupling is the size of eQVzz/h, for the isotope's tabulated quadrupole moment Q (Stone, IAEA, INDC(NDS)-0833, 2021). A site's number counts its element's sites in the structure's order.", "Our tests had no ²H, and no ¹⁴N in a molecule. Where water or a CH₃, NH₃ or NH₄ group turns, a measured coupling is an average, and can be far smaller.", "The remaining notes are on the crystal's structure and ground state.", "The gap in r²SCAN+rVV10 is typically 20 to 30% too narrow, by our tests."], "caution": "Some of these results are doubtful; see the notes after them.", "values": {"sites": {"N": {"Vzz_1e21_V_per_m2": -3.37, "asymmetry": 0.31, "Vzz_axis": "towards a neighbouring H", "isotope": "14N", "quadrupole_coupling_size_MHz": 1.67, "highest_NQR_line_MHz": 1.38}, "H1": {"Vzz_1e21_V_per_m2": 2.63, "asymmetry": 0.09, "isotope": "2H", "quadrupole_coupling_size_MHz": 0.182, "highest_NQR_line_MHz": 0.141}, "H2": {"Vzz_1e21_V_per_m2": 2.68, "asymmetry": 0.1, "isotope": "2H", "quadrupole_coupling_size_MHz": 0.185, "highest_NQR_line_MHz": 0.143}, "H3": {"Vzz_1e21_V_per_m2": 2.16, "asymmetry": 0.03, "isotope": "2H", "quadrupole_coupling_size_MHz": 0.149, "highest_NQR_line_MHz": 0.113}, "H4": {"Vzz_1e21_V_per_m2": 2.7, "asymmetry": 0.07, "isotope": "2H", "quadrupole_coupling_size_MHz": 0.186, "highest_NQR_line_MHz": 0.143}, "H5": {"Vzz_1e21_V_per_m2": 2.73, "asymmetry": 0.09, "isotope": "2H", "quadrupole_coupling_size_MHz": 0.189, "highest_NQR_line_MHz": 0.146}, "H6": {"Vzz_1e21_V_per_m2": 2.67, "asymmetry": 0.1, "isotope": "2H", "quadrupole_coupling_size_MHz": 0.185, "highest_NQR_line_MHz": 0.143}, "H7": {"Vzz_1e21_V_per_m2": 1.51, "asymmetry": 0.18, "isotope": "2H", "quadrupole_coupling_size_MHz": 0.104, "highest_NQR_line_MHz": 0.083}, "H8": {"Vzz_1e21_V_per_m2": 2.84, "asymmetry": 0.13, "isotope": "2H", "quadrupole_coupling_size_MHz": 0.196, "highest_NQR_line_MHz": 0.154}, "H9": {"Vzz_1e21_V_per_m2": 2.61, "asymmetry": 0.1, "isotope": "2H", "quadrupole_coupling_size_MHz": 0.18, "highest_NQR_line_MHz": 0.14}, "H10": {"Vzz_1e21_V_per_m2": 2.57, "asymmetry": 0.11, "isotope": "2H", "quadrupole_coupling_size_MHz": 0.177, "highest_NQR_line_MHz": 0.138}, "H11": {"Vzz_1e21_V_per_m2": 2.97, "asymmetry": 0.13, "isotope": "2H", "quadrupole_coupling_size_MHz": 0.206, "highest_NQR_line_MHz": 0.161}, "Zn": {"Vzz_1e21_V_per_m2": -2.9, "asymmetry": 0.97, "isotope": "67Zn", "quadrupole_coupling_size_MHz": 8.57, "highest_NQR_line_MHz": 2.28}, "C1": {"Vzz_1e21_V_per_m2": 3.83, "asymmetry": 0.13}, "C2": {"Vzz_1e21_V_per_m2": 4.32, "asymmetry": 0.08}, "C3": {"Vzz_1e21_V_per_m2": 4.0, "asymmetry": 0.05}, "P1": {"Vzz_1e21_V_per_m2": -1.99, "asymmetry": 0.98}, "P2": {"Vzz_1e21_V_per_m2": -2.09, "asymmetry": 0.7}, "O1": {"Vzz_1e21_V_per_m2": 7.42, "asymmetry": 0.24, "isotope": "17O", "quadrupole_coupling_size_MHz": 4.59, "highest_NQR_line_MHz": 1.36}, "O2": {"Vzz_1e21_V_per_m2": 8.99, "asymmetry": 0.27, "isotope": "17O", "quadrupole_coupling_size_MHz": 5.57, "highest_NQR_line_MHz": 1.65}, "O3": {"Vzz_1e21_V_per_m2": 10.7, "asymmetry": 0.72, "isotope": "17O", "quadrupole_coupling_size_MHz": 6.64, "highest_NQR_line_MHz": 1.84}, "O4": {"Vzz_1e21_V_per_m2": 7.49, "asymmetry": 0.35, "isotope": "17O", "quadrupole_coupling_size_MHz": 4.64, "highest_NQR_line_MHz": 1.36}, "O5": {"Vzz_1e21_V_per_m2": 8.96, "asymmetry": 0.49, "isotope": "17O", "quadrupole_coupling_size_MHz": 5.55, "highest_NQR_line_MHz": 1.6}, "O6": {"Vzz_1e21_V_per_m2": -13.0, "asymmetry": 0.55, "isotope": "17O", "quadrupole_coupling_size_MHz": 8.06, "highest_NQR_line_MHz": 2.3}, "O7": {"Vzz_1e21_V_per_m2": 8.45, "asymmetry": 0.53, "isotope": "17O", "quadrupole_coupling_size_MHz": 5.23, "highest_NQR_line_MHz": 1.5}}}, "structure": {"cell": {"a": 7.507, "b": 7.834, "c": 8.453, "alpha": 89.98, "beta": 64.74, "gamma": 82.3}, "sites": [["N", "2i", 0.1002, 0.2541, 0.2802], ["H", "2i", -0.0011, 0.3447, 0.0952], ["H", "2i", 0.0132, 0.0544, 0.1741], ["H", "2i", 0.0765, 0.2957, 0.4065], ["H", "2i", 0.1125, -0.0109, 0.3265], ["H", "2i", 0.1328, 0.8929, 0.5965], ["H", "2i", 0.1762, 0.6129, 0.6835], ["H", "2i", 0.2552, 0.7265, -0.0101], ["H", "2i", 0.3005, 0.627, 0.3381], ["H", "2i", 0.3364, 0.1416, 0.0468], ["H", "2i", 0.361, 0.3505, 0.1063], ["H", "2i", 0.4566, 0.4735, 0.3471], ["Zn", "2i", 0.4182, 0.2301, 0.6373], ["C", "2i", 0.0205, 0.6125, 0.7751], ["C", "2i", 0.0169, 0.0882, 0.2974], ["C", "2i", 0.3172, 0.2269, 0.1569], ["P", "2i", 0.0318, 0.609, 0.221], ["P", "2i", 0.4858, 0.1386, 0.2512], ["O", "2i", 0.0664, 0.6517, 0.3787], ["O", "2i", 0.142, 0.2797, 0.7936], ["O", "2i", 0.2231, 0.6084, 0.0476], ["O", "2i", 0.3102, 0.8783, 0.9002], ["O", "2i", 0.4257, 0.9688, 0.3311], ["O", "2i", 0.4417, 0.5954, 0.318], ["O", "2i", 0.4536, 0.273, 0.3984]], "relaxed_in": "r²SCAN+rVV10", "starting_structure": "a measured one from the Crystallography Open Database"}, "ground_state": {"method": "r²SCAN+rVV10", "program": "dft", "energy_above_hull_meV_per_atom": 112, "magnetic_order": "none"}, "notes_on_the_results": {"notes": ["By Löwdin's projections, N's p orbital along the axis of Vzz holds 1.38 electrons, and the two across it 1.21 each on average. These counts move charge from anions to cations, so they compare only between sites with like neighbours, and to about 0.03 electron. In our tests an imbalance of under 0.2 electron followed the gradient poorly.", "Where the asymmetry is near 1, Vzz's sign and axis say little."]}, "run_times": {"this_property": ["r²SCAN+rVV10 single point with electric field gradients (50 atoms, 100 k-points): 30 s on 16 vCPUs (AMD EPYC).", "r²SCAN+rVV10 single point (50 atoms, 100 k-points): 35 s on 16 vCPUs (AMD EPYC).", "Together these used 17 vCPU-minutes."]}}